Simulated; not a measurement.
{"step": "CH2CHCHC* → CHCHCHC* + H*", "face": "hexagonal MoSi₂(10-11)", "about": "Part of a network of reactions for the thermal atomic layer deposition of MoSi2 on itself. The slab was cut from the crystal at rev-vdW-DF2's lattice (a = 4.612, c = 6.600 Å), and is 6.8 Å thick, with its lowest 45% of atoms held and Si outermost. In rev-vdW-DF2 it had the lowest surface energy, by only 0.7%, of 24 endings of 6 low-index faces that aren't polar, each in its smallest cell, at chemical potentials midway between those of the film's equilibria with its two neighbouring solids. In rev-vdW-DF2's tests of this slab with Cl, CO and an adatom, a finer k-mesh than the energies' moved an energy of adsorption by up to 0.02 eV (1.5%), a wider cell (where the site was the same) by 0.02 eV (1.3%), and more held layers by 0.03 eV (2.0%), where the percentages are of those energies' mean size. The solid MoSi2 of a cycle's reactions is the usual form, against which this one's static energy is +0.028 eV an atom in rev-vdW-DF2. The film is taken to be this form of the crystal, though it may grow in another, or be amorphous.", "method": "Plane-wave PAW DFT in our DFT code. rev-vdW-DF2 made the structures and vibrations, from starts that learned potentials proposed, and r²SCAN+rVV10, optB88-vdW and RPBE are single points on those structures. optB88-vdW is close kin to rev-vdW-DF2, so their agreement shows little, and RPBE has no dispersion, so it binds large fragments too weakly. A star marks what is adsorbed. Each fragment is alone in its cell on a clean face, where a film that grows is crowded and rough. Energies are electronic, with no zero-point energy unless they say so. The slab is Mo18Si42, with its lowest 27 atoms held, in a cell of 1.07 nm² by 22.5 Å, with a dipole correction. Its k-mesh is 2×2 shifted for structures and 3×3 for energies, which are extrapolated from a Gaussian smearing of 0.2 eV. Each energy had a search for lower electronic states. rev-vdW-DF2's also tested for a magnet, and the other methods have spin only where it found one. Wavenumbers are with the slab held still, so by the reduced mass the stretch of a bond to one of its atoms is too low, by up to about half where that atom is much the lighter. Reactants and products are each at their lowest found, and apart, from runs that aren't among those timed here. Atoms count as bonded within 1.22 times the sum of their covalent radii plus 0.1 Å, and hollows of different stacking aren't told apart.", "search": "The learned potential PET-MAD began 18 scans and 40 guesses with the bonds half made, and refined the lowest, which it also tried at 24 other places. Another learned potential climbed from 32 copies of the lowest tops. DFT tried 2 of the lowest paths, and a lower one may exist. Moves between sites and conformers are taken to be faster than the step. One calculator jumped between all these structures, which is the likely cause of any warning on its trajectory's energy.", "known_errors": ["Against 15 barriers of small molecules on Ru, Rh, Ir and NiAl, derived from measurements (three are those of functionals that match molecular beams, one of them RPBE), the mean absolute error was 0.41 eV (46% of the mean size) in rev-vdW-DF2, 0.50 (55%) in r²SCAN+rVV10, 0.35 (39%) in optB88-vdW and 0.16 (18%) in RPBE. On average rev-vdW-DF2 put the 7 from the gas 0.56 eV (77%) too low, the 5 splittings on the surface 0.29 eV (31%) too low and the 3 recombinations 0.28 eV (22%) too high. In rev-vdW-DF2, 29 differences between them of over 0.2 eV (0.87 on average) were 58% off, and 86% had the right sign. So rev-vdW-DF2 missed our pass mark (0.2 eV and 25%, with differences under 50% off and 85% right in sign). RPBE met it. Trends between faces are barely tested. No measured case had a halogen, a precursor or a large ligand, or was on Mo or a silicide.", "A random 162 steps were searched again on PET-MAD alone, about three times as hard and from another seed. In rev-vdW-DF2 its top was over 0.1 eV lower (about 14% of a typical barrier) in 24, and that much higher in 11. Only 10 of the lower ones were converged saddles that lead to the products, and those were at most 0.5 eV lower.", "As a test of the program alone, VASP made r²SCAN+rVV10 single points on the same structures for 1099 steps of smaller fragments without spin. Its barriers differed from our DFT code's by a mean 0.004 eV (0.6% of their mean size), and by at most 0.03."], "outcome": "The top is a saddle that was converged on DFT's forces, with a negative curvature along its mode. DFT relaxations from its two sides gave the structures before and after it. Those could stop at 0.05 eV/Å, so either may be a shelf and no true minimum.", "top_above_the_reactants_eV": {"rev-vdW-DF2": 0.88, "r²SCAN+rVV10": 0.95, "optB88-vdW": 0.9, "RPBE": 0.93, "range": "0.07 eV, 8% of their mean size (0.07 eV without RPBE)"}, "reaction_energy_eV": {"rev-vdW-DF2": -0.25, "r²SCAN+rVV10": -0.24, "optB88-vdW": -0.19, "RPBE": 0.03, "range": "0.28 eV, 158% of their mean size (0.06 eV without RPBE)", "signs": "too near zero to tell"}, "rates": {"about": "By transition-state theory, at kT/h over the highest in free energy of the top and the two sides, with no tunnelling, diffusion or count of equivalent paths. Where two fragments meet, a constant is per site, and is to be multiplied by both coverages. The adsorbate's atoms vibrate harmonically on a rigid slab, with imaginary modes and those under 50 cm⁻¹ raised to that, which understates the entropy of what is loosely bound.", "°C": [200, 300, 400], "forward": {"rev-vdW-DF2_zero_point_change_to_the_top_eV": -0.15, "rev-vdW-DF2_prefactor_over_the_top_at_300_°C_per_s": "4.5e+12", "log10_rate_constant_per_s": {"rev-vdW-DF2": [4.9, 6.3, 7.3], "r²SCAN+rVV10": [4.1, 5.7, 6.7], "optB88-vdW": [4.6, 6.1, 7.1], "RPBE": [4.3, 5.8, 6.9], "range": [0.8, 0.6, 0.6], "range_without_RPBE": [0.8, 0.6, 0.6]}}, "backward": {"rev-vdW-DF2_zero_point_change_to_the_top_eV": -0.06, "rev-vdW-DF2_prefactor_over_the_top_at_300_°C_per_s": "3.4e+13", "log10_rate_constant_per_s": {"rev-vdW-DF2": [2.0, 4.1, 5.6], "r²SCAN+rVV10": [1.4, 3.6, 5.1], "optB88-vdW": [2.4, 4.4, 5.8], "RPBE": [4.4, 6.1, 7.3], "range": [3.0, 2.5, 2.2], "range_without_RPBE": [1.0, 0.8, 0.7]}}}, "in_rev-vdW-DF2": {"apart": {"CH2CHCHC*": "C to 1 Mo and 3 Si; C to 1 Si", "CHCHCHC*": "C to 1 Mo and 2 Si; C to 1 Mo (×2); C to 2 Si", "H*": "H to 1 Mo and 1 Si"}, "along_the_path": {"before": {"eV_against_the_top_on_the_structures_mesh": -0.84, "parting_C6–H8_Å": 1.1, "bonded": "C to 1 Mo and 3 Si; C to 1 Si"}, "top": {"eV_against_the_top_on_the_structures_mesh": 0.0, "parting_C6–H8_Å": 1.74, "bonded": "C to 1 Mo and 3 Si; C to 1 Si; H to 1 Si"}, "after": {"eV_against_the_top_on_the_structures_mesh": -0.12, "parting_C6–H8_Å": 2.47, "bonded": "C to 1 Mo and 3 Si; C to 1 Si; H to 1 Si"}}, "at_the_top": {"bonds_to_the_slab_Å": {"C1–Si(s)": [1.94, 2.02, 2.09], "C1–Mo(s)": [2.42], "C6–Si(s)": [1.85], "H8–Si(s)": [1.6]}, "own_bonds_Å": {"C1–C2": 1.45, "C2–H3": 1.09, "C2–C4": 1.39, "C4–H5": 1.09, "C4–C6": 1.42, "C6–H7": 1.09}, "bader_charge_e": -2.69, "bader_charges_e": {"C1": -1.66, "C2": -0.02, "H3": 0.05, "C4": -0.0, "H5": 0.04, "C6": -0.74, "H7": 0.07, "H8": -0.42}, "work_function_eV": {"clean": 5.07, "with_it": 4.47}, "d_band_centre_of_the_bonded_atoms_when_clean_eV": -0.28, "largest_move_of_a_slab_atom_Å": 0.3, "wavenumbers_cm-1": "685i 132 153 270 361 408 414 512 616 630 755 772 863 911 1016 1071 1135 1208 1365 1380 1522 3050 3068 3090", "structure_Å": "C1 0.00 0.00 0.18; C2 0.26 0.04 1.61; H3 0.57 0.97 2.10; C4 0.04 -1.11 2.36; H5 0.21 -1.10 3.44; C6 -0.44 -2.27 1.70; H7 -0.87 -3.10 2.26; H8 0.90 -3.33 1.38; Mo(s) 0.47 1.52 -1.65; Si(s) 1.35 -0.81 -1.08; Si(s) -1.74 0.32 -0.62; Si(s) -0.76 -1.93 -0.09; Si(s) 1.43 -3.91 -0.01"}}, "run_times": ["a search for a fragment's poses with the learned potential PET-MAD (68 atoms): 396 s on 16 vCPUs (AMD EPYC).", "a search for a step's saddles with the learned potential PET-MAD (68 atoms): 568 s on 16 vCPUs (AMD EPYC).", "rev-vdW-DF2 search for a saddle and its ends in our DFT code, with the learned potential PET-MAD choosing the steps (68 atoms): 635 s on 16 vCPUs (Intel Xeon).", "rev-vdW-DF2 relaxation of a slab in our DFT code (60 atoms): 35 s on 16 vCPUs (Intel Xeon).", "rev-vdW-DF2 single point on a slab in our DFT code, with a search for lower electronic states, 3 runs (60 to 68 atoms): 17 to 202 s each on 16 vCPUs (AMD EPYC).", "r²SCAN+rVV10 single point on a slab in our DFT code, with a search for lower electronic states, 2 runs (60 to 68 atoms): 61 to 98 s each on 16 vCPUs (AMD EPYC).", "optB88-vdW single point on a slab in our DFT code, with a search for lower electronic states, 2 runs (60 to 68 atoms): 45 to 101 s each on 16 vCPUs (Intel Xeon).", "RPBE single point on a slab in our DFT code, with a search for lower electronic states, 2 runs (60 to 68 atoms): 17 to 34 s each on 16 vCPUs (AMD EPYC, Intel Xeon).", "searches for saddles and their ends with a learned potential, and not DFT (68 atoms): 17 s on one shared H100.", "rev-vdW-DF2 force constants of an adsorbate by finite differences in our DFT code, 2 runs (68 atoms): 250 to 363 s each on 16 vCPUs (AMD EPYC, Intel Xeon)."]}